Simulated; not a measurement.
{"formula": "La3TiO4Cl5", "space_group": "Pnma", "property": "effective masses", "method": {"name": "r²SCAN without spin–orbit coupling or phonons, as the bare bands' conductivity masses, averaged over each edge's carriers at 300 K", "program": "The DFT code and BoltzTraP2 26.3.1", "known_error": "In our tests against HSE06 with spin–orbit coupling, r²SCAN's mean masses were 8% off for the electrons of 12 semiconductors and 13% off for the holes of nine, which were mostly too light."}, "notes": ["A carrier's mass is the harmonic mean over directions.", "The distance to the next band is the least at one k-point, among the states within 0.1 eV of the edge.", "Values are capped at 50 mₑ. A heavier mass is only rough, and the interpolation's noise can make it far too light.", "The remaining notes are on the crystal's structure and ground state.", "The gap in r²SCAN is typically 20 to 30% too narrow, by our tests."], "values": {"electron_mass_mₑ": 2.9, "electron_masses_by_direction_mₑ": {"along b": 1.1, "along c": 9.0, "along a": "over 50"}, "electron_density_of_states_mass_mₑ": 4.9, "effective_density_of_conduction_states_at_300_K_per_cm3": 2.7e+20, "conduction_bottom_at": "Γ", "distance_to_the_next_conduction_band_eV": 0.0, "hole_mass_mₑ": 1.9, "hole_masses_by_direction_mₑ": {"along b": 1.0, "along a": 3.1, "along c": 3.4}, "hole_density_of_states_mass_mₑ": 1.8, "effective_density_of_valence_states_at_300_K_per_cm3": 5.8e+19, "valence_top_at": "Γ", "distance_to_the_next_valence_band_eV": 0.0}, "structure": {"cell": {"a": 16.876, "b": 4.066, "c": 14.737}, "sites": [["La", "4c", 0.1204, 0.25, 0.0796], ["La", "4c", 0.1304, 0.25, 0.7383], ["La", "4c", 0.3794, 0.25, 0.9149], ["Ti", "4c", 0.2915, 0.25, 0.4098], ["O", "4c", 0.1828, 0.25, 0.409], ["O", "4c", 0.2083, 0.25, 0.9075], ["O", "4c", 0.3448, 0.25, 0.3012], ["O", "4c", 0.3477, 0.25, 0.5164], ["Cl", "4c", 0.0167, 0.25, 0.9034], ["Cl", "4c", 0.0206, 0.25, 0.2852], ["Cl", "4c", 0.0552, 0.25, 0.5551], ["Cl", "4c", 0.2975, 0.25, 0.0995], ["Cl", "4c", 0.3202, 0.25, 0.7244]], "relaxed_in": "r²SCAN", "starting_structure": "a calculated one from the Materials Project"}, "ground_state": {"method": "r²SCAN", "program": "dft", "energy_above_hull_meV_per_atom": 0, "magnetic_order": "none"}, "notes_on_the_results": {"notes": ["Electrons, whose edge lies at Γ: 1.10 mₑ along b, 8.99 along c and 130 along a, with a harmonic mean of 2.93. Their density-of-states mass, with all bands and valleys, is 4.86 mₑ. At the edge's own wavevector, the next band lies 0.01 eV higher. Among the states within 0.1 eV of the edge, that vertical distance falls to zero."]}, "run_times": {"this_property": ["r²SCAN single point with band energies, 6 runs (52 atoms, 10 k-points): from 34 s (bands at 20 k-points) to 5.6 min (bands at 320 k-points) on 16 vCPUs (AMD EPYC), summing to 15 min.", "r²SCAN single point with band energies (52 atoms, 10 k-points, bands at 1 k-point): 29 s on 4 vCPUs (AMD EPYC).", "BoltzTraP2, band interpolation and Boltzmann transport (52 atoms, 29 bands, 229 irreducible k-points): 10 s on 4 vCPUs (AMD EPYC).", "Together these used 4.1 vCPU-hours."]}}